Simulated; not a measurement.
{"formula": "Ca(OH)Cl", "space_group": "P6_3mc", "property": "point defect", "of": {"defect": "N on O's site"}, "method": {"name": "DD-RSH-CAM supercell at one k-point, with the atoms held where r²SCAN left them after a search in PBEsol, and corrected for its size", "program": "VASP 6.6.1, with our DFT code for the band gap and the permittivities, and pydefect 0.10.1 for the correction", "known_error": "Four deep acceptors' levels were 0.4 to 1.2 eV deeper than measured."}, "notes": ["Charges from +3 to −1 were calculated, in a supercell of 56 atoms whose images lie 10.2 Å apart. There, at one mean-value k-point, away from Γ, VASP relaxed 16 defect structures with PBEsol, and then, with r²SCAN, the best at each charge that the defect held. A relaxation stops, often at its first step in the second functional, once it is predicted to gain under 4 meV more in the first or 8 meV in the second, and that gain is counted. One that runs out of steps may have up to 50 meV left. The size correction (after Kumagai and Oba) uses a static permittivity of 6.2 to 7.0 by axis.", "The remaining notes are on the crystal's structure and ground state.", "The gap in r²SCAN is typically 20 to 30% too narrow, by our tests."], "caution": "Some of these results are doubtful; see the notes after them.", "structure": {"cell": {"a": 3.866, "c": 9.81}, "sites": [["Ca", "2b", "1/3", "2/3", 0], ["O", "2a", 0, 0, 0.0667], ["H", "2a", 0, 0, 0.1652], ["Cl", "2b", "1/3", "2/3", 0.3164]], "relaxed_in": "r²SCAN", "starting_structure": "a calculated one from the Materials Project"}, "values": {"host_band_gap_eV": 8.94, "stable_charges": [3, 2, 1, 0, -1], "further_charges_may_be_stable": true, "transition_levels": [{"charges": "+3/+2", "above_valence_band_eV": 1.69, "below_conduction_band_eV": 7.24}, {"charges": "+2/+1", "above_valence_band_eV": 2.68, "below_conduction_band_eV": 6.26}, {"charges": "+1/0", "above_valence_band_eV": 3.38, "below_conduction_band_eV": 5.56}, {"charges": "0/-1", "above_valence_band_eV": 5.28, "below_conduction_band_eV": 3.66}]}, "ground_state": {"method": "r²SCAN", "program": "our DFT code", "energy_above_hull_meV_per_atom": 0, "magnetic_order": "none"}, "notes_on_the_results": {"notes": ["VASP then ran DD-RSH-CAM on five of the defect's structures and on the perfect cell, with the atoms held. Those are the states that were stable in r²SCAN or might become so, and the hybrid hasn't tested any other charge. The valence-band top is the perfect cell's highest level, moved by r²SCAN's step from its k-point to the true top, and the gap of 8.9 eV is DD-RSH-CAM's by our DFT code. DD-RSH-CAM's share of exact exchange falls from 100% at short range to 36% at long range, which is the inverse of the crystal's electronic permittivity, and is half way between at 0.4 Å.", "As the Fermi level rises through the gap, the defect's charge goes from +3 to +2, then +1, then 0, then −1. (+3/+2) lies 1.69 eV above the valence-band top and 7.24 eV below the conduction-band bottom. (+2/+1) lies 2.68 eV above the valence-band top and 6.26 eV below the conduction-band bottom. (+1/0) lies 3.38 eV above the valence-band top and 5.56 eV below the conduction-band bottom. (0/−1) lies 5.28 eV above the valence-band top and 3.66 eV below the conduction-band bottom.", "Counting from the valence-band top, the study from r²SCAN's energies, in HSE06's gap of 6.9 eV, has (+3/+2) at 0.36 eV; (+2/+1) at 1.14 eV; (+1/0) at 1.97 eV; (0/−1) at 3.54 eV. That puts (+3/+2) 6.53 eV, (+2/+1) 5.76 eV, (+1/0) 4.92 eV and (0/−1) 3.35 eV below HSE06's conduction-band bottom.", "At a charge of −1, it has 1 H at 1.03 Å, where O had 1 H at 0.97 Å. At a charge of 0, with one unpaired electron and 91% of the atoms' spin on one N, it has 1 H at 1.03 Å, where O had 1 H at 0.97 Å. At a charge of +1, it has 1 H at 1.03 Å, where O had 1 H at 0.97 Å, and lies 0.5 Å off the site, and one Cl atom has moved 1.1 Å towards the defect's site. At a charge of +2, with one unpaired electron and 86% of the atoms' spin on one N, it has 1 H at 1.04 Å, where O had 1 H at 0.97 Å, and lies 1.4 Å off the site. At a charge of +3, it has 1 H at 1.05 Å, where O had 1 H at 0.97 Å, and lies 2.3 Å off the site, and one H atom has moved 2.0 Å away from the defect's site.", "At a charge of +3, DD-RSH-CAM leaves a force of 1.6 eV/Å, net of any in the perfect cell, on an atom, so that state might gain up to some tenths of an eV by relaxing.", "No charge more positive than +3 was calculated, though it may reach one, so a level may be missing. At a charge of +3 it has moved so far that it is really an interstitial beside a vacancy. Only the nearest neighbours are listed, so longer bonds may be left out.", "In the study in r²SCAN, the last hole at a charge of +3 is bound hardly more deeply, if at all, than one that traps itself in the perfect crystal, which gains 0.86 eV with its self-interaction avoided. So it may belong or pass to the host, and that charge may not be stable. In our tests on nine oxides of Zn, Cd or main-group metals, DD-RSH-CAM's gap was always wider than the measured one, by 0.7 eV on average. So this gap may be too wide, and levels may lie nearer one edge or both than is given."]}, "run_times": {"this_property": ["Our DFT code, r²SCAN DFPT permittivity and Born charges with their ground state (8 atoms, 108 k-points, further k-points of its own for the field's response): 13 s on 4 vCPUs (AMD EPYC).", "Our DFT code, RPA@r²SCAN dielectric matrix at one q-point with its ground state (8 atoms, 4 k-points, 1,139 empty bands, 150 eV screening cutoff): 5 s on 16 vCPUs (AMD EPYC).", "Our DFT code, DD-RSH-CAM single point (8 atoms, 50 k-points): 16 s on 16 vCPUs (Intel Xeon).", "Our DFT code, DD-RSH-CAM's screened stand-in single point with band energies (8 atoms, 50 k-points, bands at 1 k-point): 9 s on 16 vCPUs (AMD EPYC).", "Our DFT code, r²SCAN single point (8 atoms, 108 k-points): 7 s on 4 vCPUs (Intel Xeon).", "Our DFT code, HSE06 single point with band energies (8 atoms, 50 k-points, bands at 1 k-point): 7 s on 16 vCPUs (AMD EPYC).", "Our DFT code, r²SCAN single point with band energies (8 atoms, 192 k-points, bands at 4 k-points): 8 s on 4 vCPUs (Intel Xeon).", "Our DFT code, r²SCAN DFPT Γ-point phonons, permittivity and Born charges with their ground state (8 atoms, 108 k-points, further k-points of its own for the field's response): 23 s on 4 vCPUs (AMD EPYC).", "pydefect, finite-size charge corrections, 21 runs: 1 to 3 s each on 4 vCPUs, summing to 39 s.", "Its runs, timed or not, include those on the perfect crystal, and the semilocal search for the defect's structures."]}}